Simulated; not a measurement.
{"formula": "Sc2AgGa3", "space_group": "P3m1", "property": "relaxed structure and formation energy", "method": {"name": "r²SCAN", "program": "dft", "known_error": "On alloys and other crystals with few anions or none in our tests, it missed measured formation enthalpies by 0.05 eV per atom and volumes by 1.5% on average. Its competing phases and elements may have used any of our builds. Put on one zero, their energies agreed within 0.13 meV per atom in nine of ten, but about one magnetic run in fifty ended in another state."}, "notes": ["A learned potential took the relaxation's first steps, and DFT finished it. No distortion of lower symmetry was looked for, except any that an order of spins or orbitals brings, so the crystal may be unstable against one.", "The hull is built from a list of measured and predicted phases of these elements, in the same method. Most of those were relaxed by a learned potential and then loosely by DFT, which in a few left the potential's cell as it was.", "In our tests the cohesive energies of 22 transition metals missed by 0.4 eV per atom on average, and a compound carries its elements' errors in proportion.", "The states at the Fermi level are averaged over about 0.1 eV.", "A label such as Sc1 counts that element's sites, in the structure's order.", "The formation energy is relative to hcp Sc (ferromagnetic in r²SCAN, unlike the real metal; the moments lower that metal by about 40 meV per Sc atom), fcc Ag and α-Ga."], "values": {"formation_energy_eV_per_atom": -0.56, "energy_above_hull_meV_per_atom": 0, "cohesive_energy_eV_per_atom": 3.8, "band_gap_eV": 0.0, "states_at_fermi_level_per_eV_per_atom": 0.22, "unenhanced_sommerfeld_coefficient_mJ_per_K2_per_mol_of_atoms": 0.52, "density_g_per_cm3": 6.13, "volume_Å3_per_atom": 18.37, "magnetic_order": "none", "dimensions_of_bonding": 3, "is_polar": true, "nearest_neighbours_Å": {"Ag–Ga": 2.56, "Ga–Ga": 2.6, "Sc–Ag": 2.84, "Sc–Ga": 2.86}, "neighbours": {"Sc1": "3 Ag at 2.84 Å, 9 Ga (3 at 2.88, 3 at 3.13 and 3 at 3.28 Å) and 2 Sc at 3.26 and 3.50 Å", "Sc2": "9 Ga (6 at 2.86 and 3 at 3.25 Å), 3 Ag at 3.16 Å and 2 Sc at 3.26 and 3.50 Å", "Ag": "4 Ga (3 at 2.56 and 1 at 2.77 Å) and 6 Sc (3 at 2.84 and 3 at 3.16 Å)", "Ga1": "3 Ga at 2.60 Å, 1 Ag at 2.77 Å and 6 Sc (3 at 2.88 and 3 at 3.25 Å)", "Ga2": "3 Ag at 2.56 Å, 1 Ga at 2.76 Å and 6 Sc (3 at 2.86 and 3 at 3.13 Å)", "Ga3": "4 Ga (3 at 2.60 and 1 at 2.76 Å) and 6 Sc (3 at 2.86 and 3 at 3.28 Å)"}, "lowest_mixture_of_other_formulas": [{"formula": "Sc3AgGa5", "space_group": "P-62m", "share_of_atoms": 0.75, "formation_energy_eV_per_atom": -0.583, "structure_is_by_analogy": true}, {"formula": "ScAgGa", "space_group": "Imm2", "share_of_atoms": 0.25, "formation_energy_eV_per_atom": -0.474, "structure_is_by_analogy": true}], "energy_above_that_mixture_meV_per_atom": -4}, "structure": {"cell": {"a": 4.338, "c": 6.763}, "sites": [["Sc", "1a", 0, 0, 0], ["Sc", "1a", 0, 0, 0.4822], ["Ag", "1b", "1/3", "2/3", 0.198], ["Ga", "1b", "1/3", "2/3", 0.7891], ["Ga", "1c", "2/3", "1/3", 0.2783], ["Ga", "1c", "2/3", "1/3", 0.6868]], "relaxed_in": "r²SCAN", "before_relaxation": {"source": "a guess, made by putting other elements into another crystal's structure, and relaxing or resizing it with learned potentials", "space_group": "P3m1", "cell": {"a": 4.346, "c": 6.733}, "sites": [["Sc", "1a", 0, 0, 0], ["Sc", "1a", 0, 0, 0.4904], ["Ag", "1b", "1/3", "2/3", 0.2061], ["Ga", "1b", "1/3", "2/3", 0.7934], ["Ga", "1c", "2/3", "1/3", 0.2802], ["Ga", "1c", "2/3", "1/3", 0.6917]]}}, "notes_on_the_results": {"notes": ["Another structure of this formula, one built by analogy with a form of Sc₂CuGa₃, in space group Pmm2, lies 8 meV per atom above the crystal.", "The relaxed crystal is itself among the listed phases, one built by analogy with a form of Y₂AgGa₃.", "No lower state came from starting with parallel spins.", "Its electrons could fill whole bands, but these overlap the next by at least 0.74 eV."]}, "run_times": {"relaxation_and_ground_state": ["The learned potential PET-MAD, first guess at the structure, which DFT may not use (6 atoms): 12 s on 4 vCPUs (Intel Xeon).", "r²SCAN single point, 5 runs (6 atoms): from 8 s (384 k-points, light settings) to 15 s (972 k-points) on 4 vCPUs (AMD EPYC), summing to 60 s.", "r²SCAN relaxation (6 atoms, 450 k-points, 6 steps): 18 s on 4 vCPUs (AMD EPYC).", "r²SCAN single point with band energies, 3 runs (6 atoms, 450 k-points): from 11 s (bands at 39 k-points) to 26 s (bands at 254 k-points) on 4 vCPUs (AMD EPYC), summing to 49 s.", "r²SCAN single point with band energies (6 atoms, 450 k-points, bands at 824 k-points): 18 s on 16 vCPUs (AMD EPYC).", "Together these used 14 vCPU-minutes."]}}